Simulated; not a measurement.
{"formula": "C15H13N3OS2", "space_group": "P-1", "property": "refractive index and optical absorption", "method": {"name": "r²SCAN+rVV10 by independent particles, moved to HSE06's gap, without excitons, local fields, phonons or spin–orbit coupling", "program": "dft", "known_error": "In our tests on three crystals of molecules or rare-gas atoms the refractive index was 6 to 9% too high, partly because their relaxed cells are denser than the measured ones."}, "notes": ["Local fields, which are strong in a molecule or a molecular ion, would lower the index most along its bonds, and can halve the birefringence, though they hardly changed a carbonate's.", "The onsets rest on HSE06's gap, which is too narrow in such crystals, and leave out excitons, which lower a real edge and so take back much of that error, or reverse it. In our two tests, that gap lay 0.3 and 0.4 eV above the measured edge of absorption.", "Coordinates of k are in the reciprocal axes of the conventional cell.", "The remaining notes are on the crystal's structure and ground state.", "In a crystal of molecules, the gap in r²SCAN+rVV10 was typically 35 to 45% narrower than by G₀W₀ in our tests."], "structure": {"cell": {"a": 8.117, "b": 8.987, "c": 10.934, "alpha": 73.78, "beta": 89.37, "gamma": 69.23}, "sites": [["C", "2i", 0.0339, 0.2305, 0.4723], ["C", "2i", 0.0413, 0.3022, 0.6717], ["C", "2i", 0.1085, 0.2474, 0.1302], ["C", "2i", 0.1073, 0.7377, 0.294], ["C", "2i", 0.1109, 0.2848, 0.5553], ["C", "2i", 0.1146, 0.8076, 0.4921], ["C", "2i", 0.1215, 0.1276, 0.0682], ["C", "2i", 0.1836, 0.7928, 0.3766], ["C", "2i", 0.2127, 0.5866, 0.9241], ["C", "2i", 0.2651, 0.3835, 0.6864], ["C", "2i", 0.2864, 0.0045, 0.0771], ["C", "2i", 0.3511, 0.4279, 0.9101], ["C", "2i", 0.4036, 0.127, 0.2061], ["C", "2i", 0.4295, 0.0038, 0.146], ["C", "2i", 0.4484, 0.8716, 0.7144], ["H", "2i", 0.007, 0.1336, 0.0152], ["H", "2i", 0.035, 0.5349, 0.83], ["H", "2i", 0.089, 0.218, 0.3835], ["H", "2i", 0.1615, 0.723, 0.2052], ["H", "2i", 0.1766, 0.8509, 0.555], ["H", "2i", 0.2988, 0.8249, 0.3508], ["H", "2i", 0.3025, 0.9093, 0.0301], ["H", "2i", 0.3047, 0.3242, 0.9366], ["H", "2i", 0.3194, 0.9401, 0.7406], ["H", "2i", 0.4727, 0.3982, 0.9687], ["H", "2i", 0.4543, 0.9305, 0.613], ["H", "2i", 0.4398, 0.0896, 0.8469], ["H", "2i", 0.4597, 0.7443, 0.7242], ["O", "2i", 0.2514, 0.6748, 0.9773], ["N", "2i", 0.0474, 0.6187, 0.8731], ["N", "2i", 0.1306, 0.36, 0.7428], ["N", "2i", 0.2452, 0.2475, 0.1974], ["S", "2i", 0.2968, 0.3396, 0.5399], ["S", "2i", 0.4158, 0.447, 0.7485]], "relaxed_in": "r²SCAN+rVV10", "starting_structure": "a measured one from the Crystallography Open Database"}, "values": {"refractive_index_at_long_wavelengths": 1.84, "electronic_permittivity": 3.4, "refractive_index_at_589_nm": 1.91, "refractive_index_at_589_nm_by_polarisation": {"at 47° from b": 1.65, "at 43° from c": 1.91, "at 32° from a": 2.12}, "birefringence_at_long_wavelengths": 0.407, "birefringence_at_589_nm": 0.472, "abbe_number": 17, "onset_of_direct_absorption_at_1_per_μm_eV": 4.12, "onset_above_band_gap_eV": 0.05, "onset_of_direct_absorption_at_10_per_μm_eV": 4.28, "direct_absorption_at_589_nm_per_μm": 0, "efficiency_of_an_ideal_solar_cell_0.5_μm_thick_by_direct_absorption_percent": 0.0}, "ground_state": {"method": "r²SCAN+rVV10", "program": "dft", "energy_above_hull_meV_per_atom": 199, "magnetic_order": "none"}, "notes_on_the_results": {"notes": ["Every transition is moved up by 0.79 eV, which makes the least direct gap 4.12 eV, as in HSE06. The band gap in HSE06 is 4.07 eV, and without phonons nothing is absorbed between the two.", "The transition across r²SCAN+rVV10's least direct gap, at a point near k = (0.33, −0.27, 0.33), is weak: its Kane energy 2|p|²/m is 0.27 eV, as a mean over polarisations. The first transition at that point whose mean Kane energy is 1 eV or more lies 0.25 eV higher.", "Some polarisation reaches 1 per μm at 4.12 eV, and at 4.33 eV all of them do, a spread of 0.21 eV. The first polarisation lies at 42° from a and the last at 45° from c, 85° apart.", "Up to 11 eV, the mean ε₂, smoothed by 0.1 eV, has peaks of 5.7 at 4.7 eV, 2.7 at 6.3 eV, 2.6 at 7.4 eV and 1.6 at 8.5 eV."]}, "run_times": {"this_property": ["HSE06 single point with band energies (68 atoms, 8 k-points, bands at 7 k-points): 68 s on 32 vCPUs (Intel Xeon).", "r²SCAN+rVV10 single point with independent-particle optics (68 atoms, 24 k-points, 275 bands, k·p interpolation between the k-points): 58 s on 16 vCPUs (Intel Xeon).", "r²SCAN+rVV10 single point with independent-particle optics (68 atoms, 24 k-points, 1 k-point for the optics, 97 empty bands): 59 s on 16 vCPUs (Intel Xeon).", "Together these used 67 vCPU-minutes."]}}